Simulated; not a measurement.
{"formula": "C7H4AgBrO3", "space_group": "P2_1/c", "property": "one free layer's structure and bands, and the energy to peel it off the crystal", "method": {"name": "r²SCAN+rVV10, with HSE06 for the gap that is marked so", "program": "dft", "known_error": "In our tests its exfoliation energies lay within the wide scatter of measurements for three crystals and 35% under the one measurement for a fourth, the gaps of 11 monolayers were on average a fifth narrower than tunnelling spectra give on a substrate (which itself narrows them), and the ionisation energies of three dichalcogenides were within 0.15 eV of the usual values on a substrate, so that with the narrow gaps their affinities came out 0.4 to 0.6 eV too large, while wide-gap BN's ionisation energy was 1.5 eV too small. Those tests were all without HSE06."}, "notes": ["Energies are for each Å² that the layer has in the crystal.", "The layer's values leave out spin–orbit coupling.", "The shortest contact between the crystal's layers is H–H.", "The layer was relaxed with about 14 Å of vacuum between its images, keeping its symmetry, and wasn't tested for distortions or unstable vibrations. Its cell is converged to about 0.3% by its stress, with any steps made between relaxations in fixed cells.", "The space group and the ground state are the bulk crystal's, as are the sizes of the errors in the later notes, though their warnings about the method hold for the layer too.", "The remaining notes are on the crystal's structure and ground state.", "r²SCAN+rVV10 puts Cu's and Ag's filled d levels too high, so such a compound's gap is typically 0.6 to 1.1 eV too narrow, and can close."], "caution": "Some of these results are doubtful; see the notes after them.", "structure": {"free_layer": {"layer_group_in_its_standard_setting": "p2_1/b11", "cell": {"a": 7.835, "b": 14.017, "gamma": 90.0}, "columns": ["element", "x", "y", "height_Å"], "atoms": [["Ag", 0.5282, 0.907, -0.367], ["Ag", 0.9718, 0.407, -0.367], ["Ag", 0.0282, 0.593, 0.367], ["Ag", 0.4718, 0.093, 0.367], ["H", 0.0498, 0.6354, -2.644], ["H", 0.4502, 0.1354, -2.644], ["H", 0.0441, 0.9311, -2.239], ["H", 0.4559, 0.4311, -2.239], ["H", 0.2353, 0.7595, -1.621], ["H", 0.2647, 0.2595, -1.621], ["H", 0.6568, 0.7002, -0.602], ["H", 0.8432, 0.2002, -0.602], ["H", 0.1568, 0.7998, 0.602], ["H", 0.3432, 0.2998, 0.602], ["H", 0.7353, 0.7405, 1.621], ["H", 0.7647, 0.2405, 1.621], ["H", 0.5441, 0.5689, 2.239], ["H", 0.9559, 0.0689, 2.239], ["H", 0.5498, 0.8646, 2.644], ["H", 0.9502, 0.3646, 2.644], ["C", 0.2424, 0.5261, -2.507], ["C", 0.2576, 0.0261, -2.507], ["C", 0.178, 0.6179, -2.323], ["C", 0.322, 0.1179, -2.323], ["C", 0.0944, 0.0024, -2.112], ["C", 0.4056, 0.5024, -2.112], ["C", 0.2188, 0.1872, -1.751], ["C", 0.2812, 0.6872, -1.751], ["C", 0.51, 0.5714, -1.524], ["C", 0.99, 0.0714, -1.524], ["C", 0.053, 0.1647, -1.35], ["C", 0.447, 0.6647, -1.35], ["C", 0.6834, 0.5444, -1.055], ["C", 0.8166, 0.0444, -1.055], ["C", 0.1834, 0.9556, 1.055], ["C", 0.3166, 0.4556, 1.055], ["C", 0.553, 0.3353, 1.35], ["C", 0.947, 0.8353, 1.35], ["C", 0.01, 0.9286, 1.524], ["C", 0.49, 0.4286, 1.524], ["C", 0.7188, 0.3128, 1.751], ["C", 0.7812, 0.8128, 1.751], ["C", 0.5944, 0.4976, 2.112], ["C", 0.9056, 0.9976, 2.112], ["C", 0.678, 0.8821, 2.323], ["C", 0.822, 0.3821, 2.323], ["C", 0.7424, 0.9739, 2.507], ["C", 0.7576, 0.4739, 2.507], ["O", 0.7293, 0.4596, -1.158], ["O", 0.7707, 0.9596, -1.158], ["O", 0.5443, 0.7329, -0.791], ["O", 0.9557, 0.2329, -0.791], ["O", 0.7258, 0.1122, -0.557], ["O", 0.7742, 0.6122, -0.557], ["O", 0.2258, 0.3878, 0.557], ["O", 0.2742, 0.8878, 0.557], ["O", 0.0443, 0.7671, 0.791], ["O", 0.4557, 0.2671, 0.791], ["O", 0.2293, 0.0404, 1.158], ["O", 0.2707, 0.5404, 1.158], ["Br", 0.1006, 0.4313, -3.296], ["Br", 0.3994, 0.9313, -3.296], ["Br", 0.6006, 0.0687, 3.296], ["Br", 0.8994, 0.5687, 3.296]], "relaxed_in": "r²SCAN+rVV10"}, "bulk_crystal": {"cell": {"a": 6.919, "b": 8.201, "c": 14.263, "beta": 116.02}, "sites": [["Ag", "4e", 0.0605, 0.029, 0.105], ["H", "4e", 0.0867, 0.1668, 0.3144], ["H", "4e", 0.2375, 0.7411, 0.7944], ["H", "4e", 0.3305, 0.5238, 0.1353], ["H", "4e", 0.3908, 0.5831, 0.4499], ["C", "4e", 0.1572, 0.196, 0.4843], ["C", "4e", 0.193, 0.536, 0.8762], ["C", "4e", 0.2205, 0.0264, 0.4733], ["C", "4e", 0.2535, 0.696, 0.8689], ["C", "4e", 0.3099, 0.5733, 0.0613], ["C", "4e", 0.3404, 0.7057, 0.4568], ["C", "4e", 0.3698, 0.7308, 0.0527], ["O", "4e", 0.0799, 0.217, 0.901], ["O", "4e", 0.1112, 0.0571, 0.2898], ["O", "4e", 0.1822, 0.2423, 0.5723], ["Br", "4e", 0.498, 0.6396, 0.6756]], "relaxed_in": "r²SCAN+rVV10", "starting_structure": "a measured one from the Crystallography Open Database"}}, "values": {"exfoliation_energy_meV_per_Å2": 15.3, "exfoliation_energy_meV_per_atom": 28, "layer_band_gap_eV": 3.03, "layer_gap_is_direct": true, "layer_valence_top_at": "Γ", "layer_conduction_bottom_at": "Γ", "layer_band_gap_hse06_eV": 4.08, "layer_ionisation_energy_eV": 5.75, "layer_electron_affinity_eV": 2.71, "layer_magnetic_order": "none", "layer_thickness_between_outermost_nuclei_Å": 6.59, "layer_strain_when_freed_percent": {"least": -4.5, "greatest": -1.7}, "layer_spacing_in_the_crystal_Å": 6.22, "shortest_contact_between_layers_Å": 2.07}, "ground_state": {"method": "r²SCAN+rVV10", "program": "dft", "energy_above_hull_meV_per_atom": 262, "magnetic_order": "none"}, "notes_on_the_results": {"notes": ["Where the edges lie is less sure than the gap, since other valleys may come close.", "In HSE06, by the DFT code, at the same positions and without spin–orbit coupling, the layer's gap is 4.08 eV, direct or nearly so. The crystal's gap in HSE06 is 3.60 eV."]}, "run_times": {"this_property": ["r²SCAN+rVV10 single point, 11 runs (64 atoms): from 14 s (30 k-points) to 22 s (6 k-points, cell with vacuum) on 16 vCPUs (AMD EPYC), summing to 3.1 min.", "r²SCAN+rVV10 relaxation in a fixed cell, 10 runs (64 atoms): from 30 s (30 k-points, 9 steps) to 1.7 min (6 k-points, cell with vacuum, 15 steps) on 16 vCPUs (AMD EPYC), summing to 9.2 min.", "r²SCAN+rVV10 single point with band energies, 2 runs (64 atoms, 6 k-points, cell with vacuum): 43 s (bands at 14 k-points) and 91 s (bands at 48 k-points) on 16 vCPUs (AMD EPYC).", "HSE06 single point with band energies, 2 runs (64 atoms): 47 s (18 k-points, bands at 2 k-points) and 77 s (4 k-points, bands at 1 k-point, cell with vacuum) on 32 vCPUs (AMD EPYC).", "Together these used 5.0 vCPU-hours."]}}